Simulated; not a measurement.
{"formula": "HfTaNiP", "space_group": "P2_1/m", "property": "relaxed structure and formation energy", "method": {"name": "r²SCAN", "program": "dft", "known_error": "On compounds other than oxides and halides in our tests, it missed measured formation enthalpies by 0.06 eV per atom and volumes by 1.6% on average. Its competing phases and elements may have used any of our builds. Put on one zero, their energies agreed within 0.13 meV per atom in nine of ten, but about one magnetic run in fifty ended in another state."}, "notes": ["A learned potential took the relaxation's first steps, and DFT finished it. No distortion of lower symmetry was looked for, except any that an order of spins or orbitals brings, so the crystal may be unstable against one.", "The values with spin–orbit coupling rest on a further run, with no atom moved. All the others leave it out.", "The hull is built from a list of measured and predicted phases of these elements, in the same method. Most of those were relaxed by a learned potential and then loosely by DFT, which in a few left the potential's cell as it was.", "In our tests the cohesive energies of 22 transition metals missed by 0.4 eV per atom on average, and a compound carries its elements' errors in proportion.", "The states at the Fermi level are averaged over about 0.1 eV.", "Our list of phases has no other structure of this formula, so none was compared."], "structure": {"cell": {"a": 5.093, "b": 3.517, "c": 7.192, "beta": 110.31}, "sites": [["Hf", "2e", 0.2025, 0.25, 0.4197], ["Ta", "2e", 0.1968, 0.25, 0.9277], ["Ni", "2e", 0.6382, 0.25, 0.7952], ["P", "2e", 0.6447, 0.25, 0.2795]], "relaxed_in": "r²SCAN", "before_relaxation": {"source": "a calculated one, made by putting other elements into a structure from the Materials Project or the Crystallography Open Database and relaxing it with the learned potential PET-OMat", "space_group": "P2_1/m", "cell": {"a": 5.116, "b": 3.543, "c": 7.193, "beta": 110.43}, "sites": [["Hf", "2e", 0.2006, 0.25, 0.4212], ["Ta", "2e", 0.1951, 0.25, 0.9255], ["Ni", "2e", 0.6441, 0.25, 0.7974], ["P", "2e", 0.6429, 0.25, 0.2792]]}}, "values": {"formation_energy_eV_per_atom": -0.889, "energy_above_hull_meV_per_atom": 43, "cohesive_energy_eV_per_atom": 6.48, "band_gap_eV": 0.0, "states_at_fermi_level_per_eV_per_atom": 0.63, "unenhanced_sommerfeld_coefficient_mJ_per_K2_per_mol_of_atoms": 1.48, "density_g_per_cm3": 12.35, "volume_Å3_per_atom": 15.1, "magnetic_order": "none", "formation_energy_with_spin_orbit_eV_per_atom": -0.89, "band_gap_with_spin_orbit_eV": 0.0, "states_at_fermi_level_with_spin_orbit_per_eV_per_atom": 0.64, "dimensions_of_bonding": 3, "is_polar": false, "nearest_neighbours_Å": {"Ni–P": 2.22, "Ta–Ni": 2.57, "Hf–Ni": 2.65}, "neighbours": {"Hf": "3 Ni (2 at 2.65 and 1 at 2.84 Å), 4 P (1 at 2.66, 2 at 2.68 and 1 at 2.77 Å), 3 Ta (2 at 3.15 and 1 at 3.53 Å) and 6 Hf (2 at 3.21, 2 at 3.34 and 2 at 3.52 Å)", "Ta": "4 Ni (2 at 2.57, 1 at 2.67 and 1 at 2.73 Å), 3 P (2 at 2.61 and 1 at 2.76 Å), 6 Ta (2 at 3.10, 2 at 3.39 and 2 at 3.52 Å) and 3 Hf (2 at 3.15 and 1 at 3.53 Å)", "Ni": "2 P at 2.22 Å (105° apart), 4 Ta (2 at 2.57, 1 at 2.67 and 1 at 2.73 Å) and 3 Hf (2 at 2.65 and 1 at 2.84 Å)", "P": "2 Ni at 2.22 Å (105° apart), 3 Ta (2 at 2.61 and 1 at 2.76 Å) and 4 Hf (1 at 2.66, 2 at 2.68 and 1 at 2.77 Å)"}, "shortest_distances_of_other_pairs_Å": {"Ni–Ni": 3.52}, "lowest_mixture_of_other_formulas": [{"formula": "HfNiP", "space_group": "P-6m2", "share_of_atoms": 0.375, "formation_energy_eV_per_atom": -1.16, "structure_is_from": "Alexandria"}, {"formula": "Ta4NiP", "space_group": "P4/nbm", "share_of_atoms": 0.375, "formation_energy_eV_per_atom": -0.634, "structure_is_from": "our own calculations"}, {"formula": "Hf2NiP", "space_group": "P2_1/m", "share_of_atoms": 0.25, "formation_energy_eV_per_atom": -1.039, "structure_is_from": "the Materials Project"}], "energy_above_that_mixture_meV_per_atom": 43}, "notes_on_the_results": {"notes": ["Through its 4 P, Hf shares edges with 4 Hf and 1 Ta, and corners with 4 Hf (Hf–P–Hf 82 to 139°) and 10 Ta. Through its 3 P, Ta shares edges with 1 Hf and 2 Ta, and corners with 10 Hf and 2 Ta (Ta–P–Ta 85°). That count leaves out Ni.", "The formation energy is relative to hcp Hf, bcc Ta, ferromagnetic fcc Ni and black P (measured enthalpies usually start from red P or else from white P, which lies higher).", "No lower state came from starting with parallel or opposed spins."]}, "run_times": {"relaxation_and_ground_state": ["r²SCAN single point, 9 runs (8 atoms): from 13 s (270 k-points, light settings) to 33 s (270 k-points, spin-polarised, light settings) on 4 vCPUs (AMD EPYC), summing to 3.0 min.", "r²SCAN single point, 5 runs: from 16 s (16 atoms, 140 k-points, spin-polarised, light settings) to 24 s (16 atoms, 144 k-points, spin-polarised, light settings) on 16 vCPUs (AMD EPYC), summing to 92 s.", "r²SCAN relaxation, 2 runs (8 atoms): 13 s (324 k-points, 6 steps) and 25 s (756 k-points, 4 steps) on 16 vCPUs (AMD EPYC).", "r²SCAN single point with band energies (8 atoms, 378 k-points, bands at 516 k-points): 22 s on 16 vCPUs (AMD EPYC).", "r²SCAN single point with density of states (8 atoms, 144 k-points, 1,152-point k-mesh for the density of states): 10 s on 16 vCPUs (AMD EPYC).", "r²SCAN+SOC single point with density of states (8 atoms, 144 k-points, 1,152-point k-mesh for the density of states): 33 s on 16 vCPUs (AMD EPYC).", "Together these used 64 vCPU-minutes."]}}